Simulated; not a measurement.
{"formula": "Pb2CdUO6", "space_group": "P2_1/c", "property": "relaxed structure and formation energy", "method": {"name": "r²SCAN", "program": "dft", "known_error": "On compounds of Pa to Cm in our tests, with or without rVV10, it missed over 50 measured formation enthalpies by 0.07 to 0.08 eV per atom and 147 volumes by 2.2% on average."}, "notes": ["A learned potential took the relaxation's first steps, and DFT finished it. No distortion of lower symmetry was looked for, except any that an order of spins or orbitals brings, so the crystal may be unstable against one.", "The values with spin–orbit coupling rest on a further run, with no atom moved. All the others leave it out. With Pa to Cm we haven't tested the coupling's effect on the formation energy against measurement, and it can differ much between functionals and between programs.", "The hull is built from a list of measured and predicted phases of these elements, in the same method. Most of those were relaxed by a learned potential and then loosely by DFT, which in a few left the potential's cell as it was.", "In our tests the cohesive energies of Th to Cm missed by up to 1 eV per atom.", "Without spin–orbit coupling, which lowers free atoms of Tl, Pb, Bi and Po, the cohesive energy is too high.", "A label such as O1 counts that element's sites, in the structure's order.", "The formation energy is relative to fcc Pb, hcp Cd, α-U and O₂ molecules.", "Our list of phases has no other structure of this formula, so none was compared.", "Uranium has no stable isotope, so this crystal is radioactive.", "Where empty 5f levels set the gap, that in r²SCAN can be far narrower than a hybrid functional's, and we haven't tested it against measurement.", "With spin–orbit coupling a gap in r²SCAN is usually too narrow, so it needn't be nearer the real one than the gap without."], "structure": {"cell": {"a": 5.884, "b": 6.1, "c": 10.408, "beta": 124.46}, "sites": [["Pb", "4e", 0.2453, 0.0462, 0.7341], ["Cd", "2a", 0, 0, 0], ["U", "2d", 0.5, 0, 0.5], ["O", "4e", 0.1672, 0.1742, 0.4751], ["O", "4e", 0.2774, 0.7255, 0.4518], ["O", "4e", 0.3497, 0.0415, 0.2577]], "relaxed_in": "r²SCAN", "before_relaxation": {"source": "a calculated one from the Materials Project", "space_group": "P2_1/c", "cell": {"a": 5.961, "b": 6.146, "c": 10.4, "beta": 124.37}, "sites": [["Pb", "4e", 0.2427, 0.0413, 0.7469], ["Cd", "2a", 0, 0, 0], ["U", "2d", 0.5, 0, 0.5], ["O", "4e", 0.1637, 0.1778, 0.4567], ["O", "4e", 0.276, 0.7146, 0.4487], ["O", "4e", 0.364, 0.03, 0.2626]]}}, "values": {"formation_energy_eV_per_atom": -2.093, "energy_above_hull_meV_per_atom": 20, "cohesive_energy_eV_per_atom": 5.01, "band_gap_eV": 1.91, "gap_is_direct": true, "least_direct_gap_eV": 1.91, "density_g_per_cm3": 9.28, "volume_Å3_per_atom": 15.4, "magnetic_order": "none", "formation_energy_with_spin_orbit_eV_per_atom": -2.052, "band_gap_with_spin_orbit_eV": 1.69, "least_direct_gap_with_spin_orbit_eV": 1.7, "dimensions_of_bonding": 3, "is_polar": false, "nearest_neighbours_Å": {"U–O": 2.01, "Cd–O": 2.29, "Pb–O": 2.4}, "neighbours": {"Pb": "6 O at 2.40 to 2.90 Å [1 more O at 3.06 Å]", "Cd": "6 O (2 at 2.29, 2 at 2.30 and 2 at 2.39 Å) [CdO₆ octahedron, angles 83 to 97°]", "U": "6 O (2 at 2.01, 2 at 2.11 and 2 at 2.16 Å) [UO₆ octahedron, angles 87 to 93°]", "O1": "1 U at 2.11 Å, 1 Cd at 2.30 Å and 2 Pb at 2.54 and 2.58 Å", "O2": "1 U at 2.01 Å, 1 Cd at 2.39 Å and 2 Pb at 2.73 and 2.90 Å", "O3": "1 U at 2.16 Å, 1 Cd at 2.29 Å and 2 Pb at 2.40 and 2.57 Å"}, "shortest_distances_of_other_pairs_Å": {"Pb–Cd": 3.42, "Pb–U": 3.52}, "lowest_mixture_of_other_formulas": [{"formula": "Pb3UO6", "space_group": "Pnma", "share_of_atoms": 0.5, "formation_energy_eV_per_atom": -2.119, "structure_is_from": "the Materials Project"}, {"formula": "PbUO4", "space_group": "Pbcm", "share_of_atoms": 0.3, "formation_energy_eV_per_atom": -2.671, "structure_is_from": "the Materials Project"}, {"formula": "CdO", "space_group": "Fm-3m", "share_of_atoms": 0.2, "formation_energy_eV_per_atom": -1.257, "structure_is_from": "the Materials Project"}], "energy_above_that_mixture_meV_per_atom": 20}, "notes_on_the_results": {"notes": ["Through its 6 O, Pb shares a face with 1 Cd, edges with 1 Pb and 2 U, and corners with 4 Pb (Pb–O–Pb 101 to 114°), 3 Cd and 2 U. Through its 6 O, Cd shares faces with 2 Pb, and corners with 6 Pb and 6 U. Through its 6 O, U shares edges with 4 Pb, and corners with 4 Pb and 6 Cd.", "No moments survive from a start with parallel spins.", "The band gap is direct, at Γ. The conduction bands are as low at a point near k = (0, 0.27, 0), to within 0.01 eV. Here k is in the reciprocal axes of the conventional cell."]}, "run_times": {"relaxation_and_ground_state": ["r²SCAN single point, 2 runs (20 atoms): 13 s (24 k-points) and 48 s (36 k-points, spin-polarised) on 4 vCPUs (AMD EPYC).", "r²SCAN single point (20 atoms, 126 k-points): 16 s on 16 vCPUs (AMD EPYC).", "r²SCAN relaxation (20 atoms, 36 k-points, 15 steps): 61 s on 16 vCPUs (AMD EPYC).", "r²SCAN single point with band energies, 2 runs (20 atoms, 36 k-points): 10 s (bands at 30 k-points) and 17 s (bands at 97 k-points) on 16 vCPUs (AMD EPYC).", "r²SCAN+SOC single point with band energies, 2 runs (20 atoms, 24 k-points): 62 s (bands at 14 k-points) and 19 min (with a search for the band edges over many further k-points) on 16 vCPUs.", "Together these used 5.8 vCPU-hours."]}}